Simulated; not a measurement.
{"reaction": "LaCl2(OH) → LaCl2 + OH", "what": "Loss of OH from dichloro(hydroxo)lanthanum as a radical, in the gas", "ligands": {"OH": "hydroxo"}, "about": "Each species is calculated as one uncharged molecule in vacuum, in its lowest form found, whatever its form in a real solid, liquid or vapour. Molecules are chosen to fill series, and some have never been made.", "series": ["Loss of OH from MCl2(OH) as a radical, in the gas", "Loss of X from LaCl2X as a radical, in the gas", "Loss of OH from La(OH)Z2 as a radical, in the gas"], "method": {"program": "The DFT code, in Gaussian basis sets, with all electrons and scalar relativity (X2C).", "structures": "Shapes, conformers and spins were searched with the learned potential OrbMol-v2. The lowest few of each spin were then relaxed in PBE0-D3(BJ), which also gave the harmonic vibrations. That used x2c-TZVPPall on C and H, and the energies' basis on other atoms.", "energies": "Single points on those structures, each with a search for lower electronic states, in x2c-TZVPPall (quadruple zeta from K on) with added diffuse functions, and with no counterpoise correction. Open shells are unrestricted, and so is a singlet where that lowers it. Each species has the spin that is lowest in ωB97M-V, which is the main method. ωB97M(2) is a double hybrid. Its second-order term can fail badly for a partly filled d shell, above all in the first row.", "CCSD(T)": "On restricted Hartree–Fock orbitals, in x2c-TZVPPall, plus MP2's change on going to x2c-QZVPPall with added diffuse functions. Hf to Hg instead have cc-pwCVTZ-PP and cc-pwCVQZ-PP, with core potentials. The valence is correlated, with any shells just under it, and the rest is frozen. It isn't extrapolated to a complete basis.", "thermal_terms": "An ideal gas at 1 bar, of rigid rotors with PBE0-D3(BJ)'s unscaled harmonic vibrations. The entropy of modes under about 100 cm⁻¹ is damped by Grimme's formula. Only one conformer counts, so entropies and free energies of floppy molecules are rough. All the methods share these terms, and the spin–orbit shift.", "charges_and_bond_orders": "Intrinsic charges and spin populations come from the DFT code's own form of intrinsic atomic orbitals, and bond orders are Wiberg–Mayer indices in similar orbitals.", "spin_orbit_coupling": "Its shift is that of self-consistent two-component PBE0, in a triple-zeta basis with spin–orbit core potentials on heavy atoms. A light degenerate radical has its first-order lowering instead, and a free F, Cl or Br atom has its hydride's shift plus that lowering (an atom's from the DFT code's built-in PBE atom)."}, "check_against_measurements": "This reaction counts as unchecked, as the check had too few cases like it. On 30 measured transition metals' bond enthalpies (nearly all to F, Cl or methyl, and none of them to Zr or Hf), ωB97M-V is off by a mean of 18 kJ/mol (4.8%), and passes the marks that were set beforehand.", "check_of_the_search": "Of 139 random reactions that were searched again, with 2.5 times the effort and other random starts, 0 of 263 species and 2 of 32 saddles came out over 4 kJ/mol lower. The largest fall in a barrier was 41 kJ/mol (13%). The reaction enthalpies moved by a mean of 0.1 kJ/mol (0.04%). That leaves out 1 whose repeat hadn't ended.", "products_less_reactants": {"enthalpy_at_298_K_kJ_per_mol": {"ωB97M-V": 548.2, "PBE0-D3(BJ)": 524.4, "r²SCAN-D4": 526.3, "ωB97M(2)": 538.2, "CCSD(T)": 533.9}, "agreement": "The 5 values agree on its sign. They span 24 kJ/mol, or 4% of ωB97M-V's.", "its_parts_kJ_per_mol": {"ωB97M-V electronic energy": 555.8, "spin–orbit shift": -0.9, "PBE0-D3(BJ) zero-point energy": -9.1, "heating to 298 K": 2.4}, "PBE0-D3(BJ)_entropy_at_298_K_J_per_mol_K": 134, "ωB97M-V_Gibbs_energy_at_1_bar_kJ_per_mol": {"298 K": 508, "500 K": 480, "700 K": 452}, "D3(BJ)_dispersion's_part_of_PBE0's_value_kJ_per_mol": 0.9}, "the_broken_bond_in_PBE0-D3(BJ)": {"ligand": "OH", "distances_Å": {"La–O": 2.085}, "bond_order": 1.15, "relaxed_force_constant_N_per_m": 286, "ligand's_intrinsic_charge_e": -0.35, "ligand's_Bader_charge_e": -0.68, "electronic_energy_to_part_the_unrelaxed_fragments_kJ_per_mol": 535, "their_relaxation_afterwards_kJ_per_mol": {"the rest": -4, "the ligand": -1}}, "ceilings_on_the_rate": {"method": "A rough ceiling, as no path was searched: the equilibrium constant, times the rate at which the two products would rejoin if every collision of hard spheres 5 Å across did so, and at most kT/h. A barrier to rejoining, a change of spin or the need to line up makes the real rate lower, perhaps by powers of ten. It's the forward rate alone, in the high-pressure limit, so a small molecule at a reactor's pressure can be far slower, and a surface far faster. The rates aren't checked against measurements, and an error of 10 kJ/mol changes one 8-fold at 300 °C. The methods share their entropies, whose error can be tenfold too, and isn't in the spread.", "200 °C": {"log10_of_the_rate_per_s": {"ωB97M-V": -43.4, "PBE0-D3(BJ)": -40.8, "r²SCAN-D4": -41.0, "ωB97M(2)": -42.3, "CCSD(T)": -41.8}, "spread_across_methods_in_powers_of_ten": 2.6, "in_ωB97M-V": {"set_by": "the products' parting", "ΔH_kJ_per_mol": 547, "log10_of_the_prefactor_of_exp(−ΔH/RT)_per_s": 17.0}}, "300 °C": {"log10_of_the_rate_per_s": {"ωB97M-V": -32.9, "PBE0-D3(BJ)": -30.7, "r²SCAN-D4": -30.9, "ωB97M(2)": -32.0, "CCSD(T)": -31.6}, "spread_across_methods_in_powers_of_ten": 2.2, "in_ωB97M-V": {"set_by": "the products' parting", "ΔH_kJ_per_mol": 546, "log10_of_the_prefactor_of_exp(−ΔH/RT)_per_s": 16.9}}, "400 °C": {"log10_of_the_rate_per_s": {"ωB97M-V": -25.5, "PBE0-D3(BJ)": -23.6, "r²SCAN-D4": -23.8, "ωB97M(2)": -24.7, "CCSD(T)": -24.4}, "spread_across_methods_in_powers_of_ten": 1.8, "in_ωB97M-V": {"set_by": "the products' parting", "ΔH_kJ_per_mol": 545, "log10_of_the_prefactor_of_exp(−ΔH/RT)_per_s": 16.8}}}, "species": [{"species": "LaCl2(OH)", "name": "dichloro(hydroxo)lanthanum", "formula": "HCl2LaO", "spin": "singlet", "starts_relaxed": {"by the learned potential": 24, "by DFT, until clearly higher": 3}, "in_PBE0-D3(BJ)": {"bonds_to_the_centre": [{"ligand": "Cl", "count": 2, "distances_Å": {"La–Cl": 2.609}, "bond_order": 0.93, "relaxed_force_constant_N_per_m": 145, "ligand's_intrinsic_charge_e": -0.46}, {"ligand": "OH", "count": 1, "distances_Å": {"La–O": 2.085}, "bond_order": 1.15, "relaxed_force_constant_N_per_m": 286, "ligand's_intrinsic_charge_e": -0.35}], "angles_degrees": {"Cl–La–Cl": [120], "Cl–La–O": [116]}, "centre's_charge_e": {"intrinsic": 1.26, "Bader": 2.15}, "dipole_moment_D": 4.21, "highest_filled_level_eV": -8.39, "orbital_gap_eV": 6.33, "zero_point_energy_kJ_per_mol": 35.9, "entropy_at_298_K_J_per_mol_K": 367, "strongest_harmonic_infrared_bands_[cm⁻¹,km/mol]": [[252, 139], [312, 165], [397, 161], [588, 219], [3949, 168]], "atoms_Å": "La 0.000 0.000 0.000; Cl 0.952 -2.417 0.246; Cl 1.610 2.032 -0.291; O -1.800 0.385 0.979; H -2.572 0.562 1.514"}}, {"species": "LaCl2", "name": "lanthanum dichloride", "formula": "Cl2La", "spin": "doublet", "⟨S²⟩_in_ωB97M-V": 0.751, "starts_relaxed": {"by the learned potential": 8, "by DFT, until clearly higher": 3}, "in_PBE0-D3(BJ)": {"bonds_to_the_centre": [{"ligand": "Cl", "count": 2, "distances_Å": {"La–Cl": 2.543}, "bond_order": 1.11, "relaxed_force_constant_N_per_m": 169, "ligand's_intrinsic_charge_e": -0.36}], "angles_degrees": {"Cl–La–Cl": [116]}, "centre's_charge_e": {"intrinsic": 0.72, "Bader": 1.41}, "centre's_intrinsic_spin_population": 1.02, "dipole_moment_D": 4.86, "highest_filled_level_eV": -4.35, "orbital_gap_eV": 2.19, "zero_point_energy_kJ_per_mol": 4.2, "entropy_at_298_K_J_per_mol_K": 317, "strongest_harmonic_infrared_bands_[cm⁻¹,km/mol]": [[323, 160]], "atoms_Å": "La 0.000 0.000 0.000; Cl -2.368 -0.686 0.623; Cl 1.252 -1.591 -1.539"}}, {"species": "OH", "name": "hydroxyl radical", "formula": "HO", "smiles": "[OH]", "spin": "doublet", "⟨S²⟩_in_ωB97M-V": 0.753}], "run_times": ["search over shapes, conformers and spins, with the learned potential OrbMol-v2, 3 runs (2 to 5 atoms): 11 to 27 s each on 4 vCPUs (AMD EPYC, Intel Xeon).", "PBE0-D3(BJ) relaxations and vibrations, in the DFT code, 3 runs (2 to 5 atoms): 5 to 366 s each on 4 vCPUs (AMD EPYC).", "single points in four functionals, with PBE0's charges and bond orders, in the DFT code, 3 runs (2 to 5 atoms): 8 to 116 s each on 4 vCPUs (AMD EPYC).", "PBE0 single points without and with spin–orbit coupling, in the DFT code, 3 runs (2 to 5 atoms): 4 to 23 s each on 4 vCPUs (AMD EPYC).", "CCSD(T) in a triple-zeta basis, and MP2 in a quadruple-zeta one, in the DFT code, 2 runs (3 to 5 atoms): 46 to 99 s each on 8 vCPUs (AMD EPYC).", "CCSD(T) in a triple-zeta basis, and MP2 in a quadruple-zeta one, in the DFT code (2 atoms): 3 s on 4 vCPUs (AMD EPYC).", "PBE0-D3(BJ) single points of the two unrelaxed fragments, in the DFT code (3 atoms): 19 s on 4 vCPUs (AMD EPYC)."]}